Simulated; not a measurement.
{"formula": "Na2Al2Te3S", "space_group": "C2", "property": "refractive index and optical absorption", "method": {"name": "r²SCAN+rVV10 by independent particles, moved to HSE06's gap, without excitons, local fields, phonons or spin–orbit coupling", "program": "dft", "known_error": "In our tests on 54 crystals with direct gaps over 1.2 eV, it missed the refractive index measured below the gap by 3% on average, while Abbe numbers were about a quarter too high, and absorption near the edge was often only half the measured."}, "notes": ["If p, d or f levels of Te form a band edge, spin–orbit coupling mixes them, which can shrink the spread between polarisations.", "The onsets share the error of HSE06's gap. In our tests on 150 semiconductors to which it gave 1 to 4 eV, HSE06 missed the measured gap by 0.3 eV on average, and was up to about 1 eV too narrow in ionic ones.", "The remaining notes are on the crystal's structure and ground state.", "The gap in r²SCAN+rVV10 is typically 20 to 30% too narrow, by our tests."], "caution": "Some of these results are doubtful; see the notes after them.", "structure": {"cell": {"a": 11.656, "b": 7.054, "c": 6.856, "beta": 122.37}, "sites": [["Na", "4c", 0.0936, 0, 0.8271], ["Al", "4c", 0.1172, 0.5416, 0.3831], ["Te", "2a", 0, 0.3438, 0], ["Te", "4c", 0.2497, 0.288, 0.7051], ["S", "2b", 0, 0.7107, 0.5]], "relaxed_in": "r²SCAN+rVV10", "starting_structure": "a calculated one from the Open Quantum Materials Database"}, "values": {"refractive_index_at_long_wavelengths": 2.31, "electronic_permittivity": 5.33, "refractive_index_at_589_nm": 2.46, "refractive_index_at_589_nm_by_polarisation": {"along a": 2.37, "along b": 2.48, "perpendicular to the ab plane": 2.51}, "birefringence_at_long_wavelengths": 0.111, "birefringence_at_589_nm": 0.136, "abbe_number": 12, "onset_of_direct_absorption_at_1_per_μm_eV": 3.61, "onset_above_band_gap_eV": 0.41, "onset_of_direct_absorption_at_10_per_μm_eV": 3.89, "direct_absorption_at_589_nm_per_μm": 0, "efficiency_of_an_ideal_solar_cell_0.5_μm_thick_by_direct_absorption_percent": 1.3}, "ground_state": {"method": "r²SCAN+rVV10", "program": "dft", "energy_above_hull_meV_per_atom": 17, "magnetic_order": "none"}, "notes_on_the_results": {"notes": ["Every transition is moved up by 0.30 eV, which makes the least direct gap 3.29 eV, as in HSE06. The band gap in HSE06 is 3.19 eV, and without phonons nothing is absorbed between the two.", "The transition across r²SCAN+rVV10's least direct gap, at Γ, is allowed: its Kane energy 2|p|²/m is 2.51 eV, as a mean over polarisations.", "Direct absorption that is under 1 per μm, but can still matter in a thick piece, begins at the least direct gap of 3.29 eV.", "Some polarisation reaches 1 per μm at 3.32 eV, and at 3.74 eV all of them do, a spread of 0.42 eV. The first polarisation lies nearly perpendicular to the bc plane and the last along b, 90° apart.", "Up to 10 eV, the mean ε₂, smoothed by 0.1 eV, has a peak of 11 at 5.3 eV.", "Sunlight (AM1.5G) offers 1.1 mA/cm² above the band gap of 3.19 eV, of which a film 500 nm thick on a mirror, with no reflection at its front, absorbs 0.5 by direct transitions. With only the radiative loss of a perfect absorber with that gap, a film's efficiency would be 1.3%.", "Spin–orbit coupling, which is left out, narrows the least direct gap by 0.14 eV, and may move the onsets by as much."]}, "run_times": {"this_property": ["HSE06 single point with band energies (8 atoms, 48 k-points, bands at 6 k-points): 13 s on 16 vCPUs (Intel Xeon).", "r²SCAN+rVV10 single point with independent-particle optics (8 atoms, 4×4×4 k-mesh, 82 bands, k·p interpolation between the k-points): 76 s on 4 vCPUs (Intel Xeon).", "r²SCAN+rVV10 single point with independent-particle optics (8 atoms, 4×4×4 k-mesh, 1 k-point for the optics, 19 empty bands): 36 s on 4 vCPUs (Intel Xeon).", "Together these used 11 vCPU-minutes."]}}